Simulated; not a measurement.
{"formula": "C28H26N4O8", "space_group": "P-1", "property": "Bader charges", "method": {"name": "r²SCAN+rVV10, with Bader's analysis of the density", "program": "our DFT code", "known_error": "In our tests on over 100 crystals, our DFT code's and VASP's mean charges of an element differed by 0.01 e in the median, and by about 0.3 e at most, in perchlorates, where our DFT code's match a calculation with all the electrons."}, "notes": ["Sites are numbered by element in the order of the structure's list, and are given only where an element's atoms differ by 0.05 e or more.", "A Bader charge is not an oxidation state: in a salt it's usually smaller, and in an alloy it also counts how the atoms share the space.", "Our own script averages the atoms' charges, and gives any maximum of the density on a bond between two like atoms of a non-metal or metalloid to those atoms.", "The remaining notes are on the crystal's structure and ground state.", "In a crystal of molecules, the gap in r²SCAN+rVV10 was typically 35 to 45% narrower than by G₀W₀ in our tests."], "caution": "The crystal's structure or ground state is in some doubt; see the notes after the results.", "structure": {"cell": {"a": 6.977, "b": 8.477, "c": 11.281, "alpha": 99.88, "beta": 104.9, "gamma": 109.41}, "sites": [["C", "2i", -0.0022, 0.2806, 0.1344], ["C", "2i", 0.0147, 0.7539, 0.9937], ["C", "2i", 0.0232, 0.2143, 0.4481], ["C", "2i", 0.0808, 0.9582, 0.5252], ["C", "2i", 0.1345, 0.3714, 0.5638], ["C", "2i", 0.1412, 0.367, 0.9735], ["C", "2i", 0.1583, 0.4314, 0.2224], ["C", "2i", 0.1863, 0.9121, 0.0902], ["C", "2i", 0.2281, 0.9302, 0.2208], ["C", "2i", 0.2607, 0.0871, 0.6455], ["C", "2i", 0.2963, 0.514, 0.068], ["C", "2i", 0.3135, 0.0495, 0.0545], ["C", "2i", 0.3899, 0.081, 0.3081], ["C", "2i", 0.4714, 0.1955, 0.1487], ["H", "2i", 0.1025, 0.7598, 0.6163], ["H", "2i", 0.1148, 0.8085, 0.833], ["H", "2i", 0.1367, 0.2094, 0.3982], ["H", "2i", 0.1533, 0.9363, 0.4522], ["H", "2i", 0.1448, 0.3475, 0.8768], ["H", "2i", 0.1374, 0.8285, 0.2553], ["H", "2i", 0.1724, 0.4636, 0.3223], ["H", "2i", 0.2888, 0.0473, 0.9553], ["H", "2i", 0.3398, 0.6138, 0.6186], ["H", "2i", 0.421, 0.6116, 0.048], ["H", "2i", 0.4271, 0.1004, 0.4104], ["H", "2i", 0.428, 0.6942, 0.8744], ["H", "2i", 0.5263, 0.2988, 0.7035], ["O", "2i", 0.1084, 0.3748, 0.6671], ["O", "2i", 0.2583, 0.5072, 0.5382], ["O", "2i", 0.2619, 0.0841, 0.7536], ["O", "2i", 0.4133, 0.2006, 0.6191], ["N", "2i", 0.3047, 0.5464, 0.1897], ["N", "2i", 0.4907, 0.788, 0.7268]], "relaxed_in": "r²SCAN+rVV10", "starting_structure": "a measured one from the Crystallography Open Database"}, "values": {"mean_charges_e": {"C": 0.39, "H": 0.17, "O": -1.25, "N": -1.34}, "charges_of_unlike_sites_e": {"C1": -0.03, "C2": -0.01, "C3": 0.0, "C4": 0.03, "C5": 1.69, "C6": -0.03, "C7": 0.54, "C8": -0.01, "C9": -0.01, "C10": 1.69, "C11": 0.53, "C12": -0.03, "C13": 0.53, "C14": 0.55, "H1": 0.06, "H2": 0.09, "H3": 0.05, "H4": 0.04, "H5": 0.12, "H6": 0.11, "H7": 0.13, "H8": 0.12, "H9": 0.63, "H10": 0.07, "H11": 0.1, "H12": 0.07, "H13": 0.63}, "mean_basin_volumes_Å3": {"C": 8.9, "H": 5.1, "O": 17.5, "N": 14.5}}, "ground_state": {"method": "r²SCAN+rVV10", "program": "our DFT code", "energy_above_hull_meV_per_atom": 187, "magnetic_order": "none"}, "notes_on_the_results": {"notes": ["The remaining notes are on the crystal's structure and ground state.", "Its volume ends 8% smaller and its cell's a ends 6% shorter than in the measured structure from which it began. The calculation leaves out thermal and zero-point expansion."]}, "run_times": {"this_property": ["Our DFT code, r²SCAN+rVV10 single point with Bader charges (66 atoms, 72 k-points): 66 s on 16 vCPUs (Intel Xeon)."]}}